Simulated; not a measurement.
{"formula": "MnIBr4", "space_group": "C2/c", "property": "one free layer's structure and bands, and the energy to peel it off the crystal", "method": {"name": "r²SCAN+U+rVV10 (U = 1.7 eV on Mn)", "program": "dft", "known_error": "Layers with moments or a Hubbard U are all but untested against measurement, and in our tests of r²SCAN+rVV10 on others its exfoliation energies lay within the wide scatter of measurements for three crystals and 35% under the one measurement for a fourth, and of gapless layers only graphene has been compared, whose work function it put 0.3 eV too low."}, "notes": ["The layer's gap and levels depend on the Hubbard U, and on the program: in our tests on three such layers, two programs' gaps differed by 0.03 to 0.5 eV.", "The layer's values leave out spin–orbit coupling.", "The free layer keeps the order of spins that it has within the crystal, and no other was tried.", "The shortest contact between the crystal's layers is I–Br.", "The layer was relaxed with about 14 Å of vacuum between its images, keeping its symmetry, and wasn't tested for distortions or unstable vibrations.", "The space group and the ground state are the bulk crystal's, as are the sizes of the errors in the later notes, though their warnings about the method hold for the layer too.", "The remaining notes are on the crystal's structure and ground state.", "r²SCAN+U+rVV10 can choose the wrong magnetic order, or give one to a crystal that really has none."], "caution": "Some of these results are doubtful; see the notes after them.", "structure": {"free_layer": {"layer_group_in_its_standard_setting": "p112/a", "cell": {"a": 6.418, "b": 7.937, "gamma": 108.26}, "columns": ["element", "x", "y", "height_Å", "moment_within_its_sphere_μB"], "atoms": [["Mn", 0.25, 0.0, -0.907, 4.19], ["Mn", 0.75, 0.0, 0.907, 4.19], ["I", 0.75, 0.5, -2.679, -0.11], ["I", 0.25, 0.5, 2.679, -0.11], ["Br", 0.0233, 0.8306, -3.0, -0.04], ["Br", 0.4767, 0.1694, -3.0, -0.04], ["Br", 0.0213, 0.2043, -0.832, -0.07], ["Br", 0.4787, 0.7957, -0.832, -0.07], ["Br", 0.5213, 0.2043, 0.832, -0.07], ["Br", 0.9787, 0.7957, 0.832, -0.07], ["Br", 0.5233, 0.8306, 3.0, -0.04], ["Br", 0.9767, 0.1694, 3.0, -0.04]], "relaxed_in": "r²SCAN+U+rVV10 (U = 1.7 eV on Mn)"}, "bulk_crystal": {"cell": {"a": 8.538, "b": 16.013, "c": 6.732, "beta": 120.87}, "sites": [["Mn", "4e", 0, 0.0488, 0.25], ["I", "4e", 0, 0.6646, 0.25], ["Br", "8f", 0.1829, 0.1842, 0.2299], ["Br", "8f", 0.2103, 0.0535, 0.6929]], "relaxed_in": "r²SCAN+U+rVV10 (U = 1.7 eV on Mn)", "starting_structure": "a calculated one from the Alexandria database"}}, "values": {"exfoliation_energy_meV_per_Å2": null, "layer_band_gap_eV": null, "layer_spacing_in_the_crystal_Å": 8.01, "shortest_contact_between_layers_Å": 3.68}, "ground_state": {"method": "r²SCAN+U+rVV10", "program": "dft", "energy_above_hull_meV_per_atom": 80, "magnetic_order": "ferromagnetic"}, "notes_on_the_results": {"notes": ["The state of the free layer is in doubt, since its cell was still changing at our limit on its steps. So the relaxed layer's figures are unreliable, and none is given as a value. Its structure is given as its runs left it.", "The layer is a half-metal, whose Fermi level lies in the gap of one spin.", "The remaining notes are on the crystal's structure and ground state.", "The crystal's relaxation moved far from the starting structure.", "The crystal comes out as a metal with its U, which suits insulators: a U favours moments, and an order of charges or orbitals that would open a gap can be missed."]}, "run_times": {"this_property": ["r²SCAN+U+rVV10 single point, 58 runs (12 atoms, spin-polarised): from 51 s (63 k-points, cell with vacuum) to 3.1 min (648 k-points) on 16 vCPUs, summing to 97 min.", "r²SCAN+U+rVV10 relaxation in a fixed cell, 12 runs (12 atoms, 72 k-points, spin-polarised, cell with vacuum): from 55 s to 3.3 min (both of those: 5 steps) on 16 vCPUs, summing to 19 min.", "r²SCAN+U+rVV10 single point with band energies, 2 runs (12 atoms, 63 k-points, spin-polarised, cell with vacuum): 98 s (bands at 99 k-points) and 1.9 min (bands at 72 k-points) on 16 vCPUs (AMD EPYC).", "Together these used 32 vCPU-hours."]}}